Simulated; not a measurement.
{"formula": "Hf6Pd7Al16", "space_group": "Fm-3m", "property": "Bader charges", "method": {"name": "r²SCAN, with Bader's analysis of the density", "program": "our DFT code", "known_error": "In our tests on over 100 crystals, our DFT code's and VASP's mean charges of an element differed by 0.01 e in the median, and by about 0.3 e at most, in perchlorates, where our DFT code's match a calculation with all the electrons."}, "notes": ["Sites are numbered by element in the order of the structure's list, and are given only where an element's atoms differ by 0.05 e or more.", "A Bader charge is not an oxidation state: in a salt it's usually smaller, and in an alloy it also counts how the atoms share the space.", "Our own script averages the atoms' charges, and gives any maximum of the density on a bond between two like atoms of a non-metal or metalloid to those atoms.", "Electrons between the atoms, as in an electride, count as an atom's unless the density has a maximum there.", "The values leave out spin–orbit coupling."], "values": {"mean_charges_e": {"Hf": 1.12, "Pd": -3.62, "Al": 1.16}, "charges_of_unlike_sites_e": {"Pd1": -3.53, "Pd2": -3.63, "Al1": 1.32, "Al2": 1.0}, "mean_basin_volumes_Å3": {"Hf": 16.7, "Pd": 29.9, "Al": 9.8}}, "structure": {"cell": {"a": 12.313}, "sites": [["Hf", "24e", 0.3171, 0, 0], ["Pd", "4a", 0, 0, 0], ["Pd", "24d", 0, 0.25, 0.25], ["Al", "32f", 0.1202, 0.1202, 0.1202], ["Al", "32f", 0.3341, 0.3341, 0.3341]], "relaxed_in": "r²SCAN", "starting_structure": "a calculated one from the Materials Project"}, "ground_state": {"method": "r²SCAN", "program": "our DFT code", "energy_above_hull_meV_per_atom": 0, "magnetic_order": "none"}, "run_times": {"this_property": ["Our DFT code, r²SCAN single point with Bader charges (29 atoms, 6×6×6 k-mesh): 30 s on 16 vCPUs (AMD EPYC)."]}}